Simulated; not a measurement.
{"formula": "CsTmCdBr6", "space_group": "P312", "property": "band gap", "method": {"name": "HSE06, without phonons or spin–orbit coupling", "program": "our DFT code"}, "notes": ["Real 4f levels can lie within the gap, and absorb light below it.", "Coordinates of k are in the reciprocal axes of the conventional cell.", "The remaining notes are on the crystal's structure and ground state.", "Tm is calculated as trivalent, with its 4f electrons held in the core, so their moment and levels are left out. Its PAW file is pslibrary's, regenerated with an added f projector that was set by agreement with VASP.", "Tm's empty 4f level may really lie below the conduction band, and narrow the gap."], "values": {"band_gap_eV": 4.7, "gap_type": "direct", "valence_top_at": "Γ", "conduction_bottom_at": "Γ", "least_direct_gap_eV": 4.7}, "structure": {"cell": {"a": 7.1, "c": 8.046}, "sites": [["Cs", "1a", 0, 0, 0], ["Tm", "1d", "1/3", "2/3", 0.5], ["Cd", "1f", "2/3", "1/3", 0.5], ["Br", "6l", 0.0023, 0.3695, 0.6992]], "relaxed_in": "r²SCAN+rVV10", "starting_structure": "a calculated one from the Alexandria database"}, "ground_state": {"method": "r²SCAN+rVV10", "program": "our DFT code", "energy_above_hull_meV_per_atom": 46, "band_gap_eV": 4.03, "magnetic_order_without_4f_moments": "none"}, "notes_on_the_results": {"notes": ["The valence bands are as high at a point near k = (0, 0, 0.13), to within 0.01 eV."], "on_the_method": {"known_error": "In our tests on ten ionic halides to which it gave 4 to 6 eV, HSE06 was 1.1 to 2.6 eV narrower than the measured band gap."}}, "run_times": {"this_property": ["Our DFT code, HSE06 single point with band energies (9 atoms, 3×3×3 k-mesh, bands at 6 k-points): 81 s on 16 vCPUs (Intel Xeon)."]}}